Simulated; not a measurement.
{"conductor": "MoP (WC type)", "space_group": "P-6m2 (187)", "shape": "a free-standing (0001) film with both faces ending in Mo", "atoms_in_the_bare_cut's_repeat": "Mo4P3", "cover_on_the_upper_face": "Cl", "nominal_thickness_nm_at_r²SCAN's_lattice": 1.11, "series": ["The (0001) films of MoP (WC type) with both faces ending in Mo, with Cl on the upper face", "Covers on the 1.11 nm (0001) film of MoP (WC type) with both faces ending in Mo"], "about": "The ballistic conductance counts the channels that are open along the current, with the atoms at rest. It's the most that this perfect periodic structure could pass, with ideal contacts, and isn't a resistivity: a real line conducts far less once it's longer than a mean free path, and roughness can scatter its surface's states most.", "method": "Plane-wave PAW DFT in VASP, in r²SCAN, PBEsol, RPBE and PBEsol+SOC, at 450 eV, with the datasets P, Cl and Mo_pv, about 13 Å of vacuum and no dipole correction. The structure is r²SCAN's, and in PBEsol and RPBE it's scaled evenly to that method's own bulk volume, without being relaxed again. PBEsol+SOC adds spin–orbit coupling to PBEsol's converged potential, without further self-consistency. The self-consistent run, which gives the work function, has a Gaussian smearing of 0.06 eV, and k-points that span 60 Å or more. In its fixed potential we took the bands and their slopes at 126 k-points in r²SCAN. Our own script then continued each level linearly across its cell of that mesh, found the chemical potential at 300 K, and averaged the number of open channels over the electrons' energies. The bulk's values are calculated likewise, along the same direction. The nominal thickness is that of a layer that holds the conductor's atoms at the bulk's mean volume for an atom. The adsorption energy is over the bare film and half of a molecule of Cl2, at 0 K and with no zero-point energy, so a negative one binds. 1 fΩ m² is 10⁻¹⁵ Ω m², and one quantum is 77.5 µS.", "structure_found_by": "It's a flat cut through the crystal. It keeps r²SCAN's bulk lattice along its plane, in the shortest repeat. PBEsol relaxed all its atoms, both as cut and from a shaken start with no symmetry. The shaken one ended no lower, to within 4 meV, so r²SCAN then relaxed the other. Longer repeats and other packings weren't searched, so it needn't be the lowest form, and a real film might reconstruct or break up. One Cl atom in each 2 of those repeats was then set on the upper face at 6 places in turn, and the whole film was shaken and relaxed in PBEsol. Those ended up to 0.07 eV apart, and r²SCAN relaxed the lowest, in any symmetry that it nearly had and that cost it no energy. It did the same for the next that was over 0.02 eV higher, and this is the lower of the two. Other coverages, other orders and starts beneath the face weren't tried. The cover has one atom in every 2 repeats of the bare film, or 5.5 per nm². It's perfectly ordered, so it changes the bands but scatters nothing. Its atoms lie 3.2 Å apart, in rows that are 5.6 Å apart and run at 60° to [11-20] and 30° to [1-100]. r²SCAN's relaxation has 0.1 eV of smearing, and k-points that span 40 Å or more. With those it also tried a start with parallel moments and one with mixed signs. No moment of 0.1 μB stayed that lowers the cell by 3 meV, so the final runs start with no spin.", "tests": "Our sums gave free electrons' exact conductance within 1% in one, two and three dimensions, but they can miscount at a node or a small gap, usually upwards, unless the mesh there is very fine. Several metals' bulk conductances are within about 1% of those that a second code, our DFT code, gave by another method, and CoSi's and CuAl2's within 3%. A finer mesh moved most tested bulks' by at most about 1%. In seven films, of Cu, Ru, Mo, NiAl, MoP, CoSi and NbAs, a cutoff of 600 eV, 5 Å more vacuum, denser k-points or a finer mesh for the bands moved r²SCAN's conductance by at most 1.1%, its excess energy by 0.4% and its work function by 0.03 eV (0.7%). ", "lab_check": "The conductance hasn't been checked against measurements. The work functions missed our check, on 24 clean faces of ten elements, in films of 1.5 nm or more, against Derry, Kern and Worth's recommended values (as arXiv:1902.07811 quotes them). On average r²SCAN's were 0.28 eV (5.9%) off, PBEsol's 0.20 eV (4.2%) and RPBE's 0.41 eV (8.7%), mostly too low, where our mark was 5%. Their changes between faces were 38 to 43% off, against a mark of 35%, though about 89% had the right sign.", "results": {"r²SCAN": {"ballistic_conductance_along": {"[11-20]": {"in_quanta_of_2e2_over_h_per_nm_of_width": 6.9, "per_area_of_the_cross_section_per_fOhm_m2": 0.481, "the_bulk's_per_fOhm_m2": 0.6, "over_the_bulk's": 0.802, "over_the_bare_film's": 0.851, "quanta_with_the_chemical_potential_shifted_by_eV": {"-0.2": 8.67, "-0.1": 8.34, "+0.1": 6.08, "+0.2": 6.38}, "conductivity_over_the_bulk's_if_all_states_had_one_lifetime": 0.329}, "[1-100]": {"in_quanta_of_2e2_over_h_per_nm_of_width": 8.45, "per_area_of_the_cross_section_per_fOhm_m2": 0.588, "the_bulk's_per_fOhm_m2": 0.593, "over_the_bulk's": 0.991, "over_the_bare_film's": 1.02, "quanta_with_the_chemical_potential_shifted_by_eV": {"-0.2": 9.58, "-0.1": 9.51, "+0.1": 7.53, "+0.2": 7.84}, "conductivity_over_the_bulk's_if_all_states_had_one_lifetime": 0.455}}, "density_of_states_at_the_chemical_potential_per_eV_and_atom_of_the_conductor": 0.83, "the_bulk's_density_of_states": 0.369, "mean_of_the_two_faces'_work_functions_eV": 4.3, "adsorption_energy_eV_per_atom": -3.25}, "PBEsol": {"lengths_scaled_by": 0.993, "ballistic_conductance_along": {"[11-20]": {"in_quanta_of_2e2_over_h_per_nm_of_width": 8.26, "per_area_of_the_cross_section_per_fOhm_m2": 0.579, "the_bulk's_per_fOhm_m2": 0.628, "over_the_bulk's": 0.922, "over_the_bare_film's": 0.849, "quanta_with_the_chemical_potential_shifted_by_eV": {"-0.2": 9.31, "-0.1": 9.44, "+0.1": 7.37, "+0.2": 7.19}, "conductivity_over_the_bulk's_if_all_states_had_one_lifetime": 0.393}, "[1-100]": {"in_quanta_of_2e2_over_h_per_nm_of_width": 9.74, "per_area_of_the_cross_section_per_fOhm_m2": 0.683, "the_bulk's_per_fOhm_m2": 0.62, "over_the_bulk's": 1.1, "over_the_bare_film's": 0.981, "quanta_with_the_chemical_potential_shifted_by_eV": {"-0.2": 10.2, "-0.1": 10.6, "+0.1": 8.83, "+0.2": 8.52}, "conductivity_over_the_bulk's_if_all_states_had_one_lifetime": 0.504}}, "density_of_states_at_the_chemical_potential_per_eV_and_atom_of_the_conductor": 0.954, "the_bulk's_density_of_states": 0.384, "mean_of_the_two_faces'_work_functions_eV": 4.31, "adsorption_energy_eV_per_atom": -3.26}, "RPBE": {"lengths_scaled_by": 1.0061, "ballistic_conductance_along": {"[11-20]": {"in_quanta_of_2e2_over_h_per_nm_of_width": 7.92, "per_area_of_the_cross_section_per_fOhm_m2": 0.548, "the_bulk's_per_fOhm_m2": 0.604, "over_the_bulk's": 0.907, "over_the_bare_film's": 0.858, "quanta_with_the_chemical_potential_shifted_by_eV": {"-0.2": 9.46, "-0.1": 9.13, "+0.1": 7.04, "+0.2": 7.06}, "conductivity_over_the_bulk's_if_all_states_had_one_lifetime": 0.388}, "[1-100]": {"in_quanta_of_2e2_over_h_per_nm_of_width": 9.34, "per_area_of_the_cross_section_per_fOhm_m2": 0.647, "the_bulk's_per_fOhm_m2": 0.597, "over_the_bulk's": 1.08, "over_the_bare_film's": 0.99, "quanta_with_the_chemical_potential_shifted_by_eV": {"-0.2": 10.2, "-0.1": 10.3, "+0.1": 8.36, "+0.2": 8.41}, "conductivity_over_the_bulk's_if_all_states_had_one_lifetime": 0.5}}, "density_of_states_at_the_chemical_potential_per_eV_and_atom_of_the_conductor": 0.977, "the_bulk's_density_of_states": 0.408, "mean_of_the_two_faces'_work_functions_eV": 4.12, "adsorption_energy_eV_per_atom": -2.73}, "PBEsol+SOC": {"lengths_scaled_by": 0.993, "ballistic_conductance_along": {"[11-20]": {"in_quanta_of_2e2_over_h_per_nm_of_width": 8.23, "per_area_of_the_cross_section_per_fOhm_m2": 0.577, "the_bulk's_per_fOhm_m2": 0.627, "over_the_bulk's": 0.919, "over_the_bare_film's": 0.856, "quanta_with_the_chemical_potential_shifted_by_eV": {"-0.2": 9.3, "-0.1": 9.38, "+0.1": 7.05, "+0.2": 7.09}, "conductivity_over_the_bulk's_if_all_states_had_one_lifetime": 0.386}, "[1-100]": {"in_quanta_of_2e2_over_h_per_nm_of_width": 9.7, "per_area_of_the_cross_section_per_fOhm_m2": 0.68, "the_bulk's_per_fOhm_m2": 0.619, "over_the_bulk's": 1.1, "over_the_bare_film's": 0.992, "quanta_with_the_chemical_potential_shifted_by_eV": {"-0.2": 10.2, "-0.1": 10.5, "+0.1": 8.61, "+0.2": 8.48}, "conductivity_over_the_bulk's_if_all_states_had_one_lifetime": 0.498}}, "density_of_states_at_the_chemical_potential_per_eV_and_atom_of_the_conductor": 0.942, "the_bulk's_density_of_states": 0.385}}, "agreement_on_the_conductance_per_area": {"[11-20]": {"range_across_methods_as_percent_of_their_mean": 18, "it_is": "below the bulk's in every method"}, "[1-100]": {"range_across_methods_as_percent_of_their_mean": 15, "it_is": "within 3% of the bulk's in at least one method"}}, "inside_the_film": {"about": "In r²SCAN. The shares of the conductance along [11-20] weigh each state by its projections on the atoms' spheres, which favour d orbitals.", "layers": 7, "spacings_of_the_top_layers_in_the_bulk_and_here_A": [[1.59, 1.435], [1.59, 1.662], [1.59, 1.601]], "the_cover": {"atoms_per_nm2": 5.5, "height_over_the_conductor's_highest_atom_A": 1.82, "bonds_within_1.25_times_its_shortest_A": {"Mo": [2.53, 2.53, 2.54]}, "percent_of_the_conductance": 1.2}, "percent_of_the_conductance_by_layer_from_the_top": [["Mo2", 30.3], ["P2", 0.9], ["Mo2", 22.0], ["P2", 0.9], ["Mo2", 22.8], ["P2", 0.8], ["Mo2", 21.1]]}, "structure_in_r²SCAN": {"repeat_A": [[4.8539, 2.8024, 0.0], [-1.618, 2.8024, 0.0]], "currents'_directions": {"[11-20]": [1.0, 0.0, 0.0], "[1-100]": [0.0, -1.0, 0.0]}, "atoms_A": [["Mo", 0.107, 0.069, 7.592], ["P", 1.723, 1.002, 8.997], ["Mo", 0.105, 0.068, 10.675], ["P", 1.728, 1.005, 12.278], ["Mo", 0.117, 0.075, 13.849], ["P", 1.681, 0.977, 15.618], ["Mo", -0.047, -0.02, 16.945], ["Mo", 1.723, 2.87, 7.595], ["P", 3.342, 3.805, 8.995], ["Mo", 1.722, 2.87, 10.685], ["P", 3.332, 3.799, 12.263], ["Mo", 1.721, 2.869, 13.894], ["P", 3.373, 3.823, 15.449], ["Mo", 1.905, 2.975, 16.991], ["Cl", -1.543, -0.884, 18.807]]}, "notes_on_the_results": {"doubts": ["Cl atoms this close in their rows probably repel one another, so they bind more weakly than in a sparser cover, and their overlap may be much of the change in conductance."]}, "run_times": ["r²SCAN relaxation of a bulk crystal, in VASP, 4 runs (1 to 2 atoms): 13 to 80 s each on 16 vCPUs (AMD EPYC).", "r²SCAN bands of a bulk crystal, in VASP (2 atoms): 307 s on 16 vCPUs (AMD EPYC).", "PBEsol relaxation of a bulk crystal, in VASP, 4 runs (1 to 2 atoms): 6 to 25 s each on 16 vCPUs (AMD EPYC).", "PBEsol bands of a bulk crystal, in VASP (2 atoms): 85 s on 16 vCPUs (Intel Xeon).", "RPBE relaxation of a bulk crystal, in VASP, 4 runs (1 to 2 atoms): 9 to 28 s each on 16 vCPUs (AMD EPYC).", "RPBE bands of a bulk crystal, in VASP (2 atoms): 112 s on 16 vCPUs (AMD EPYC).", "PBEsol bands with spin–orbit coupling of a bulk crystal, in VASP (2 atoms): 344 s on 16 vCPUs (AMD EPYC).", "PBEsol relaxation of a film, in VASP, 10 runs (7 to 15 atoms): 58 to 2,236 s each on 16 vCPUs (AMD EPYC, Intel Xeon).", "r²SCAN relaxation of a film, in VASP, 3 runs (7 to 15 atoms): 235 to 1,900 s each on 16 vCPUs (AMD EPYC, Intel Xeon).", "r²SCAN single point of a film, in VASP, 7 runs (7 to 15 atoms): 196 to 2,875 s each on 16 vCPUs (AMD EPYC, Intel Xeon).", "r²SCAN bands of a film, in VASP, 2 runs (7 to 15 atoms): 297 to 1,488 s each on 16 vCPUs (AMD EPYC).", "r²SCAN single point of a bulk crystal, in VASP, 2 runs (1 to 2 atoms): 17 to 59 s each on 16 vCPUs (AMD EPYC, Intel Xeon).", "PBEsol bands of a film, in VASP, 2 runs (7 to 15 atoms): 144 to 877 s each on 16 vCPUs (AMD EPYC, Intel Xeon).", "PBEsol single point of a bulk crystal, in VASP, 2 runs (1 to 2 atoms): 12 to 16 s each on 16 vCPUs (AMD EPYC, Intel Xeon).", "RPBE bands of a film, in VASP, 2 runs (7 to 15 atoms): 115 to 837 s each on 16 vCPUs (AMD EPYC, Intel Xeon).", "RPBE single point of a bulk crystal, in VASP, 2 runs (1 to 2 atoms): 9 to 16 s each on 16 vCPUs (AMD EPYC).", "PBEsol bands with spin–orbit coupling of a film, in VASP, 2 runs (7 to 15 atoms): 498 to 3,635 s each on 16 vCPUs (Intel Xeon).", "PBEsol relaxation of a film, in VASP, which ended unfinished (15 atoms): 4,113 s on 16 vCPUs (Intel Xeon).", "r²SCAN relaxation of a molecule, in VASP, 2 runs (2 atoms): 20 to 36 s each on 16 vCPUs (Intel Xeon).", "r²SCAN single point of a molecule, in VASP (2 atoms): 18 s on 16 vCPUs (AMD EPYC).", "PBEsol single point of a film, in VASP (7 atoms): 123 s on 16 vCPUs (Intel Xeon).", "PBEsol relaxation of a molecule, in VASP, 2 runs (2 atoms): 10 to 11 s each on 16 vCPUs (Intel Xeon).", "PBEsol single point of a molecule, in VASP (2 atoms): 6 s on 16 vCPUs (Intel Xeon).", "RPBE single point of a film, in VASP (7 atoms): 148 s on 16 vCPUs (Intel Xeon).", "RPBE relaxation of a molecule, in VASP, 2 runs (2 atoms): 8 to 14 s each on 16 vCPUs (AMD EPYC).", "RPBE single point of a molecule, in VASP (2 atoms): 9 s on 16 vCPUs (AMD EPYC)."]}